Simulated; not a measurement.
{"formula": "Ba2Zn3As2O2", "space_group": "I4/mmm", "property": "Seebeck coefficient against doping and temperature", "of": {"carriers": "electrons"}, "method": {"name": "Boltzmann equation at a constant relaxation time, on HSE06's bands with spin–orbit coupling, as our own script fitted them to its levels and r²SCAN's", "program": "The DFT code and BoltzTraP2 26.3.1", "known_error": "In our tests on 16 doped crystals with gaps under 1 eV in r²SCAN, it missed 66 measured coefficients by 20 μV/K in the median, and nine in ten by under 70. Our checks add no k-points between the lines that a note describes, so a value can occasionally be off by several times what they show, above all where many bands cross near an edge, as in a supercell."}, "notes": ["Each mass is that of one parabolic band with as many electrons and the same conductivity or Seebeck coefficient. Those are of the electrons alone, and count the undoped crystal's own among them.", "The values without an axis are for grains of all orientations side by side.", "While one sign of carrier conducts, the coefficient depends on how the relaxation time changes with energy, and not on its length. The second set of values has scattering in proportion to the density of states, which in doped crystals missed measurements by more, nearly always falling short, and sometimes had the wrong sign.", "Doping only moves the Fermi level in the static crystal's bands, which is crude at 10²¹ per cm³. Phonon drag and polarons are left out, and whether the crystal can be so doped or so heated isn't calculated.", "The remaining notes are on the crystal's structure and ground state.", "The gap of an oxide of Zn, Cd, In or tetravalent Sn in r²SCAN is often half the real one."], "structure": {"cell": {"a": 4.168, "c": 19.912}, "sites": [["Ba", "4e", 0, 0, 0.4113], ["Zn", "2a", 0, 0, 0], ["Zn", "4d", 0, 0.5, 0.25], ["As", "4e", 0, 0, 0.1752], ["O", "4c", 0, 0.5, 0]], "relaxed_in": "r²SCAN", "starting_structure": "a calculated one from the Materials Project"}, "values": {"net_doping_per_cm3": [1e+18, 1e+19, 1e+20, 1e+21], "seebeck_coefficient_microvolt_per_K": {"300 K": [-356, -176, -60, null], "600 K": [-462, -270, -107, null], "900 K": [-510, -323, -144, null]}, "seebeck_coefficient_with_scattering_by_density_of_states_microvolt_per_K": {"300 K": [-297, -119, -38, null], "600 K": [-393, -204, -70, null], "900 K": [-450, -260, -98, null]}, "seebeck_coefficient_by_axis_microvolt_per_K": {"a": {"300 K": [-355, -175, -58, null], "600 K": [-460, -268, -105, null], "900 K": [-507, -321, -142, null]}, "c": {"300 K": [null, null, null, null], "600 K": [-488, -296, null, null], "900 K": [-541, -348, -161, null]}}, "conductivity_over_relaxation_time_1e18_per_ohm_m_s": {"300 K": [0.12, 1.2, 11, null], "600 K": [0.11, 1.1, 10, null], "900 K": [0.11, 1.0, 9.8, null]}, "conductivity_over_relaxation_time_by_axis_1e18_per_ohm_m_s": {"a": {"300 K": [0.17, 1.6, 15, null], "600 K": [0.16, 1.5, 14, null], "900 K": [0.15, 1.4, 13, null]}, "c": {"300 K": [null, 0.22, null, null], "600 K": [0.025, 0.25, null, null], "900 K": [0.027, 0.27, 2.8, null]}}, "undoped_seebeck_coefficient_microvolt_per_K": {"600 K": -355, "900 K": -261}, "undoped_seebeck_coefficient_with_scattering_by_density_of_states_microvolt_per_K": {"600 K": -644, "900 K": -480}, "undoped_seebeck_coefficient_by_axis_microvolt_per_K": {"a": {"600 K": -333, "900 K": -238}, "c": {"600 K": -686, "900 K": -587}}, "undoped_conductivity_over_relaxation_time_1e18_per_ohm_m_s": {"600 K": 0.00039, "900 K": 0.017}, "undoped_conductivity_over_relaxation_time_by_axis_1e18_per_ohm_m_s": {"a": {"600 K": 0.00055, "900 K": 0.024}, "c": {"600 K": 7.1e-05, "900 K": 0.0033}}, "undoped_carriers_of_each_sign_per_cm3": {"600 K": 2400000000000000.0, "900 K": 1.1e+17}, "fermi_level_above_the_conduction_band_bottom_eV": {"300 K": [-0.04, 0.04, 0.19, null], "600 K": [-0.14, -0.01, 0.18, null], "900 K": [-0.26, -0.08, 0.16, null]}, "conductivity_mass_in_electron_masses": {"300 K": [0.24, 0.24, 0.26, null], "600 K": [0.25, 0.25, 0.27, null], "900 K": [0.27, 0.27, 0.29, null]}, "seebeck_mass_in_electron_masses": {"300 K": [0.34, 0.36, 0.44, null], "600 K": [0.39, 0.4, 0.42, null], "900 K": [0.41, 0.41, 0.41, null]}, "highest_power_factor_over_relaxation_time_1e10_W_per_m_K2_s": {"300 K": 4.4, "600 K": 12, "900 K": 20}, "doping_at_that_power_factor_per_cm3": {"300 K": 5e+19, "600 K": 6e+19, "900 K": 9e+19}, "seebeck_coefficient_at_that_power_factor_microvolt_per_K": {"300 K": -91, "600 K": -136, "900 K": -152}, "with_a_coefficient_of_at_least_100_microvolt_per_K": {"highest_power_factor_over_relaxation_time_1e10_W_per_m_K2_s": {"300 K": 4.4}, "doping_at_that_power_factor_per_cm3": {"300 K": 4e+19}, "seebeck_coefficient_at_that_power_factor_microvolt_per_K": {"300 K": -101}}, "gap_of_these_bands_eV": 0.96}, "ground_state": {"method": "r²SCAN", "program": "dft", "energy_above_hull_meV_per_atom": 6, "magnetic_order": "none"}, "notes_on_the_results": {"notes": ["The bands are r²SCAN's, corrected by a fit to HSE06's own levels at 40 k-points. Near the edges the fit misses a point that is left out of it by about 3 meV, on average.", "The bands have a gap of 0.96 eV, against a gap of 0.55 eV in r²SCAN with spin–orbit coupling. HSE06 was made self-consistent on a thin k-mesh, which can widen a narrow gap by about 0.05 eV.", "Within 0.3 eV of their bottom, the conduction bands have minima at the zone-boundary point k = (0, 0, 1) (one valley), at Γ (one valley, 0.09 eV higher) and at Γ (one valley, 0.15 eV higher). Here k is in the reciprocal axes of the conventional cell. Valleys with a barrier of under 15 meV between them count as one. Where two bands cross, the interpolation can make the crossing look like a valley.", "The sums count the calculated bands' states within 1.2 eV of the band edges, with BoltzTraP2's limit on the Fermi function's argument (fd._FD_XMAX) set to 60. For the second set, our script finds the mean squared velocity at each energy in bins of 0.005 meV, on up to eight randomly shifted k-meshes.", "BoltzTraP2 interpolated the bands from 227 k-points that symmetry leaves distinct, and misses further points near the edges by about 1 meV. The crystal's lattice planes lie up to 10.0 Å apart, so each k-point near a band edge was put on a line of 12 across the zone, at right angles to those planes. As a check, the sums were repeated with lines of half as many, and with a Fourier series that is smoother from one line to the next, each time with other random shifts. That changes the given tables of Seebeck coefficients and conductivities by 5% or less, with a coefficient's size taken as at least 86 μV/K and at most 500. Any that it changes by over 5%, or doesn't give, is null, as is an axis's coefficient wherever its conductivity is. So is any mass or power factor that rests on one, or itself changes by over 10%, or whose best doping isn't settled.", "The undoped values hang on the gap, and the coefficient above all on the assumption that electrons and holes have the same relaxation time. At 600 K they hold only for a perfect crystal, since a real one's defects can outnumber so few carriers. At 300 K so few carriers cross the gap that they aren't given.", "A Seebeck coefficient is also null where the Fermi level would lie over 0.5 eV beyond the gap, which wasn't calculated.", "The highest power factor is sought among the dopings of 10¹⁷ to 10²¹ per cm³ that give the coefficient the carriers' own sign, and leave the Fermi level within 0.5 eV of the gap. At 300 K its coefficient is under 100 μV/K in size, so the carriers' own conduction of heat would leave a poor thermoelectric."]}, "run_times": {"this_property": ["r²SCAN+SOC single point with band energies, 6 runs (9 atoms, 100 k-points): from 9 s (bands at 14 k-points) to 33 s (bands at 80 k-points) on 16 vCPUs, summing to 96 s.", "r²SCAN+SOC single point with band energies, 2 runs (9 atoms, 100 k-points): 11 s (bands at 8 k-points) and 17 s (bands at 6 k-points) on 4 vCPUs (AMD EPYC).", "Gaussian-process model of a hybrid's correction to the bands, 3 runs: 1 s each on 4 vCPUs (Intel Xeon), summing to 3 s.", "HSE06+SOC single point with band energies, 2 runs (9 atoms, 25 k-points, light settings): 84 s (bands at 19 k-points) and 91 s (bands at 15 k-points) on 16 vCPUs (AMD EPYC).", "BoltzTraP2, band interpolation and Boltzmann transport, 3 runs (9 atoms, 5 bands): from 10 s to 16 s (both of those: 227 irreducible k-points) on 4 vCPUs (AMD EPYC), summing to 41 s.", "BoltzTraP2, band interpolation and search for valleys (9 atoms, 5 bands, 153 irreducible k-points): 10 s on 4 vCPUs (AMD EPYC).", "Together these used 78 vCPU-minutes."]}}